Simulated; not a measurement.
{"formula": "Gd2NCl3", "space_group": "Pbcn", "property": "phonon spectrum", "method": {"name": "harmonic phonons by finite displacements in r²SCAN", "program": "The DFT code for the forces and phonopy 4.13 for the interpolation, with our own scripts for the force constants and sums", "known_error": "In our tests of r²SCAN on magnetic insulators, mostly with a U, the highest optical frequency at Γ, without any longitudinal shift, was typically 1% from the measured one and at worst 35% (17 crystals), and the entropy, which lacks the spins' part, up to 22% too low (4)."}, "notes": ["The force constants are from frozen waves at 8 distinct wavevectors, on a superlattice that is at least 12 Å across.", "The LO–TO splitting is from Born charges and ε∞ found by perturbation theory with PBEsol, on the crystal as relaxed in PBEsol, so the longitudinal modes and the highest frequency are less sure than the rest.", "The sums over the modes are given whether or not the crystal survives to each temperature, and leave out anharmonicity, thermal expansion and the spins' part.", "An instability between the calculated wavevectors could be missed, as could a weak one to a uniform strain.", "The Debye temperature is that of a Debye spectrum with the same mean frequency, and can lie far from the usual one, which rests on the sound waves.", "The dispersion's lines are in the reciprocal axes of the conventional cell, and run from Γ up to the wave that doubles the primitive cell. A point with * is interpolated, which is least sure for the lowest branches, and can make a real mode imaginary. At ζ = 0 the longitudinal modes have their shift for that direction.", "Wavevectors q are in the reciprocal axes of the conventional cell.", "The remaining notes are on the crystal's structure and ground state.", "The gap of a halide in r²SCAN is typically 25 to 35% too narrow, by our tests.", "r²SCAN can choose the wrong magnetic order, or give one to a crystal that really has none."], "structure": {"cell": {"a": 13.065, "b": 6.738, "c": 6.144}, "sites": [["Gd", "8d", 0.0916, 0.1731, 0.0069], ["N", "4c", 0, 0.9905, 0.25], ["Cl", "4c", 0, 0.4992, 0.25], ["Cl", "8d", 0.2198, 0.1382, 0.3928]], "relaxed_in": "r²SCAN", "starting_structure": "a calculated one from the Materials Project"}, "values": {"has_imaginary_modes": false, "highest_frequency_cm-1": 607, "optical_frequencies_at_gamma_cm-1": [35, 48, 49, 50, 53, 62, 63, 70, 73, 90, 92, 95, 97, 101, 101, 103, 107, 108, 109, 110, 111, 111, 114, 116, 121, 126, 130, 131, 133, 137, 138, 138, 142, 156, 159, 165, 171, 172, 175, 177, 177, 177, 179, 192, 194, 199, 203, 205, 213, 228, 229, 231, 239, 248, 287, 292, 292, 391, 391, 399, 400, 414, 414, 491, 498, 519, 567, 603, 607], "frequencies_at_zone_boundary_cm-1": {"q = (1/2, 0, 0)": [23, 23, 32, 32, 49, 49, 55, 55, 58, 58, 67, 67, 82, 82, 93, 93, 103, 103, 106, 106, 108, 108, 112, 112, 115, 115, 125, 125, 128, 128, 131, 131, 135, 135, 142, 142, 158, 158, 170, 170, 173, 173, 179, 179, 180, 180, 193, 193, 201, 201, 209, 209, 229, 229, 244, 244, 286, 286, 292, 292, 391, 391, 400, 400, 414, 414, 495, 495, 568, 568, 605, 605], "q = (0, 1/2, 0)": [29, 29, 55, 55, 63, 63, 73, 73, 77, 77, 79, 79, 84, 84, 88, 88, 96, 96, 107, 107, 112, 112, 113, 113, 113, 113, 122, 122, 122, 122, 133, 133, 146, 146, 150, 150, 152, 152, 164, 164, 170, 170, 183, 183, 188, 188, 190, 190, 202, 202, 217, 217, 232, 232, 239, 239, 265, 265, 292, 292, 395, 395, 399, 399, 414, 414, 535, 535, 536, 536, 607, 607], "q = (1/2, 1/2, 0)": [29, 29, 55, 55, 56, 56, 72, 72, 77, 77, 84, 84, 84, 84, 91, 91, 101, 101, 106, 106, 108, 108, 112, 112, 114, 114, 121, 121, 123, 123, 133, 133, 146, 146, 150, 150, 152, 152, 164, 164, 169, 169, 183, 183, 188, 188, 192, 192, 201, 201, 220, 220, 233, 233, 238, 238, 263, 263, 292, 292, 395, 395, 400, 400, 414, 414, 520, 520, 550, 550, 606, 606], "q = (0, 0, 1/2)": [35, 35, 44, 44, 69, 69, 73, 73, 74, 74, 81, 81, 88, 88, 101, 101, 103, 103, 106, 106, 110, 110, 113, 113, 121, 121, 124, 124, 125, 125, 137, 137, 158, 158, 159, 159, 163, 163, 167, 167, 169, 169, 175, 175, 183, 183, 191, 191, 217, 217, 220, 220, 229, 229, 231, 231, 239, 239, 248, 248, 416, 416, 417, 417, 491, 491, 504, 504, 556, 556, 584, 584], "q = (1/2, 0, 1/2)": [42, 42, 42, 42, 68, 68, 68, 68, 74, 74, 74, 74, 99, 99, 99, 99, 106, 106, 106, 106, 109, 109, 109, 109, 121, 121, 121, 121, 132, 132, 132, 132, 159, 159, 159, 159, 166, 166, 166, 166, 171, 171, 171, 171, 188, 188, 188, 188, 218, 218, 218, 218, 230, 230, 230, 230, 245, 245, 245, 245, 417, 417, 417, 417, 497, 497, 497, 497, 571, 571, 571, 571], "q = (0, 1/2, 1/2)": [61, 61, 61, 61, 70, 70, 70, 70, 84, 84, 84, 84, 93, 93, 93, 93, 98, 98, 98, 98, 110, 110, 110, 110, 124, 124, 124, 124, 136, 136, 136, 136, 163, 163, 163, 163, 166, 166, 166, 166, 173, 173, 173, 173, 192, 192, 192, 192, 226, 226, 226, 226, 229, 229, 229, 229, 236, 236, 236, 236, 422, 422, 422, 422, 506, 506, 506, 506, 558, 558, 558, 558], "q = (1/2, 1/2, 1/2)": [61, 61, 61, 61, 71, 71, 71, 71, 85, 85, 85, 85, 91, 91, 91, 91, 100, 100, 100, 100, 105, 105, 105, 105, 124, 124, 124, 124, 139, 139, 139, 139, 163, 163, 163, 163, 167, 167, 167, 167, 172, 172, 172, 172, 192, 192, 192, 192, 225, 225, 225, 225, 229, 229, 229, 229, 237, 237, 237, 237, 422, 422, 422, 422, 506, 506, 506, 506, 558, 558, 558, 558]}, "dispersion_cm-1": {"(ζ, 0, 0)": {"ζ = 0": [0, 0, 0, 35, 48, 49, 50, 53, 62, 63, 70, 73, 90, 92, 95, 97, 101, 101, 103, 107, 108, 109, 110, 111, 114, 114, 116, 125, 126, 130, 131, 133, 137, 138, 138, 142, 156, 159, 165, 171, 175, 177, 177, 177, 179, 183, 192, 194, 199, 203, 205, 213, 228, 229, 239, 247, 281, 287, 292, 292, 391, 391, 400, 401, 414, 414, 491, 498, 563, 567, 603, 607], "ζ = 1/4*": [12, 17, 28, 32, 43, 49, 49, 56, 61, 64, 71, 74, 78, 90, 91, 96, 102, 102, 104, 107, 108, 111, 111, 113, 114, 116, 118, 125, 127, 130, 131, 132, 135, 137, 141, 142, 157, 159, 166, 172, 174, 174, 178, 179, 179, 182, 193, 194, 199, 202, 206, 212, 229, 229, 241, 246, 283, 287, 292, 292, 391, 391, 400, 401, 414, 414, 492, 497, 565, 568, 603, 607], "ζ = 1/2": [23, 23, 32, 32, 49, 49, 55, 55, 58, 58, 67, 67, 82, 82, 93, 93, 103, 103, 106, 106, 108, 108, 112, 112, 115, 115, 125, 125, 128, 128, 131, 131, 135, 135, 142, 142, 158, 158, 170, 170, 173, 173, 179, 179, 180, 180, 193, 193, 201, 201, 209, 209, 229, 229, 244, 244, 286, 286, 292, 292, 391, 391, 400, 400, 414, 414, 495, 495, 568, 568, 605, 605]}, "(0, ζ, 0)": {"ζ = 0": [0, 0, 0, 35, 48, 49, 50, 53, 62, 66, 70, 73, 90, 92, 95, 97, 101, 101, 103, 107, 108, 109, 110, 111, 111, 114, 116, 121, 126, 130, 131, 133, 137, 138, 138, 142, 156, 159, 165, 171, 172, 176, 177, 177, 179, 191, 192, 199, 203, 204, 205, 228, 229, 231, 239, 247, 254, 287, 292, 292, 391, 391, 399, 400, 414, 414, 498, 519, 534, 567, 603, 607], "ζ = 1/4*": [18, 32, 34, 53, 55, 58, 59, 63, 64, 69, 74, 80, 85, 91, 95, 97, 99, 99, 102, 104, 106, 106, 111, 112, 113, 118, 118, 119, 128, 132, 132, 137, 137, 138, 143, 145, 158, 161, 165, 167, 169, 171, 178, 181, 182, 190, 192, 199, 201, 203, 208, 227, 229, 231, 237, 246, 257, 278, 292, 292, 393, 393, 399, 400, 414, 414, 515, 524, 537, 555, 604, 607], "ζ = 1/2": [29, 29, 55, 55, 63, 63, 73, 73, 77, 77, 79, 79, 84, 84, 88, 88, 96, 96, 107, 107, 112, 112, 113, 113, 113, 113, 122, 122, 122, 122, 133, 133, 146, 146, 150, 150, 152, 152, 164, 164, 170, 170, 183, 183, 188, 188, 190, 190, 202, 202, 217, 217, 232, 232, 239, 239, 265, 265, 292, 292, 395, 395, 399, 399, 414, 414, 535, 535, 536, 536, 607, 607]}, "(0, 0, ζ)": {"ζ = 0": [0, 0, 0, 35, 48, 50, 53, 53, 62, 63, 70, 73, 90, 92, 95, 97, 101, 103, 103, 107, 109, 110, 111, 111, 112, 114, 116, 121, 126, 130, 133, 137, 138, 138, 142, 152, 156, 159, 165, 171, 172, 175, 177, 177, 177, 179, 192, 194, 199, 203, 205, 213, 229, 231, 231, 239, 247, 287, 292, 292, 391, 391, 399, 414, 414, 491, 498, 519, 528, 573, 603, 607], "ζ = 1/4*": [20, 24, 40, 58, 59, 61, 66, 68, 69, 72, 73, 76, 78, 86, 93, 95, 98, 102, 103, 107, 109, 112, 113, 114, 117, 122, 128, 129, 134, 136, 140, 143, 144, 145, 149, 150, 157, 165, 169, 170, 170, 171, 172, 173, 174, 184, 187, 190, 196, 196, 210, 214, 226, 228, 234, 240, 246, 261, 277, 277, 400, 401, 417, 419, 470, 493, 493, 516, 528, 563, 592, 602], "ζ = 1/2": [35, 35, 44, 44, 69, 69, 73, 73, 74, 74, 81, 81, 88, 88, 101, 101, 103, 103, 106, 106, 110, 110, 113, 113, 121, 121, 124, 124, 125, 125, 137, 137, 158, 158, 159, 159, 163, 163, 167, 167, 169, 169, 175, 175, 183, 183, 191, 191, 217, 217, 220, 220, 229, 229, 231, 231, 239, 239, 248, 248, 416, 416, 417, 417, 491, 491, 504, 504, 556, 556, 584, 584]}}, "density_of_states": {"bin_width_cm-1": 40, "percent_of_modes": [2, 13, 20, 16, 17, 9, 5, 1, 0, 1, 5, 1, 4, 3, 2, 1]}, "mean_frequency_cm-1": 200, "mean_frequency_by_element_cm-1": {"Gd": 121, "N": 473, "Cl": 161}, "debye_temperature_of_the_mean_frequency_K": 383, "widest_gap_cm-1": 99, "branch_groups": [{"branches": 60, "range_cm-1": [0, 292], "kinetic_energy_percent": {"Cl": 60, "Gd": 40}}, {"branches": 12, "range_cm-1": [391, 607], "kinetic_energy_percent": {"N": 96}}], "zero_point_energy_meV_per_atom": 37.1, "vibrational_free_energy_meV_per_atom": {"50 K": 36, "100 K": 32, "200 K": 13, "298 K": -16, "600 K": -147, "1000 K": -380}, "vibrational_entropy_J_per_K_mol_atoms": {"50 K": 4.0, "100 K": 11.9, "200 K": 24.3, "298 K": 32.9, "600 K": 49.4, "1000 K": 61.9}, "isochoric_heat_capacity_J_per_K_mol_atoms": {"50 K": 7.6, "100 K": 14.9, "200 K": 20.5, "298 K": 22.5, "600 K": 24.3, "1000 K": 24.7}, "isochoric_specific_heat_at_298_K_J_per_g_K": 0.311, "mean_on_site_force_constant_N_per_m": {"Gd": 174, "N": 193, "Cl": 64}, "rms_displacement_along_one_axis_at_298_K_Å": {"Gd": 0.085, "N": 0.087, "Cl": 0.131}, "rms_displacement_along_one_axis_at_0_K_Å": {"Gd": 0.034, "N": 0.055, "Cl": 0.061}, "rms_displacement_by_axis_at_298_K_Å": {"Gd": {"a": 0.082, "b": 0.085, "c": 0.087}, "N": {"a": 0.085, "b": 0.091, "c": 0.083}, "Cl": {"a": 0.145, "b": 0.126, "c": 0.12}}}, "ground_state": {"method": "r²SCAN", "program": "dft", "energy_above_hull_meV_per_atom": 0, "magnetic_order": "antiferromagnetic"}, "notes_on_the_results": {"notes": ["The optical frequencies at Γ are without the shift of the longitudinal modes, which takes none above the highest.", "The zone's boundary is listed only where a wave doubles the cell. The softest mode there has 74% of its kinetic energy on Gd and 23% on Cl, and moves the atoms mostly along c.", "The forces are those of its calculated antiferromagnetic order at 0 K."]}, "run_times": {"this_property": ["r²SCAN single point, 86 runs (spin-polarised): from 24 s (24 atoms, 32 k-points) to 3.2 min (48 atoms, 16 k-points) on 16 vCPUs, summing to 93 min.", "PBEsol single point (24 atoms, 18 k-points, spin-polarised): 31 s on 4 vCPUs (AMD EPYC).", "PBEsol single point (24 atoms, 72 k-points, spin-polarised): 26 s on 16 vCPUs (AMD EPYC).", "PBEsol relaxation (24 atoms, 18 k-points, spin-polarised, 6 steps): 12 s on 16 vCPUs (AMD EPYC).", "PBEsol single point with band energies, 3 runs (24 atoms, 72 k-points, spin-polarised): from 23 s (bands at 25 k-points) to 58 s (bands at 76 k-points) on 16 vCPUs, summing to 2.1 min.", "PBEsol DFPT permittivity and Born charges with their ground state (24 atoms, 36 k-points, further k-points of its own for the field's response, spin-polarised): 3.0 min on 16 vCPUs (AMD EPYC).", "phonopy, phonon spectrum and thermal properties from given force constants (24 atoms): 9 s on 4 vCPUs (Intel Xeon).", "phonopy, phonon density of states from given force constants (24 atoms): 2 s on 4 vCPUs (Intel Xeon).", "phonopy, phonon dispersion from given force constants (24 atoms): 3 s on 4 vCPUs (Intel Xeon).", "Together these used 26 vCPU-hours."]}}